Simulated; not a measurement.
{"material": "amorphous SiO₂/largely crystalline HfO₂ with an oxide layer of 75% Dy and 25% Ba", "family": "dipole layers between amorphous silica and largely crystalline hafnia", "design": {"dopant": "Dy", "codopant": "Ba", "share": 25}, "added_cations_1e14_per_cm2": {"Ba": 1.81, "Dy": 5.44}, "method": "Learned potentials made this structure. NEP89 quenched the two films, and PET-MAD relaxed them, and then, with every mass set to 25 u, melted the middle of the stack at 5000 K, held it at 3200 K for 4.5 ps, cooled it to 1400 K in 9 ps and then to 100 K, and relaxed it. r²SCAN in our DFT code at 500 eV (PAW, Γ point, dipole correction) then relaxed it for up to 12 steps, towards 0.12 eV/Å. Atoms tagged 0 stayed where the potentials put them, and those tagged 2 moved as one body. The undoped stacks' and crystalline oxides' values were calculated beforehand in our DFT code, with the same PAW files. A threshold shift is the vacuum step of a blank, which is the same stack with a layer of HfO₂, less this stack's. The learned potential is poor for open 4f shells, so it melted Y in place of Dy, and only the DFT relaxation tells the two apart. There Dy is trivalent, with its 4f electrons held in the core, so their levels are left out of the gap.", "check_against_measurements": "This method missed its check: for six elements, differences between mean shifts were 0.32 V off, where 0.25 was allowed and predicting no change gives 0.44. That supports a large change's direction, and not its size. The other quantities are unchecked. No measured shift was compared for Ba. Measured with Dy alone, in other stacks: about −0.25 V from a 1 nm cap, of which an unknown share reached the interface (Van Elshocht et al., Journal of Vacuum Science and Technology B 27, 209, 2009).", "limits": "There is no silicon channel, gate metal or fixed charge, and the layer was put at the interface by hand. The potentials have no explicit long-range electrostatics. PET-MAD's energies favour large dipoles more than r²SCAN's do, so it probably exaggerates differences between layers. The slab's free faces can set its gap. The melt's height is fixed by an assumed volume for each oxide, which the added thickness mostly repeats.", "note": "This is one small glass. Its step scatters from glass to glass by 0.6 to 1.2 V, depending on the layer, so only the mean of many is a prediction. A state's shares are as our DFT code divides it among the atoms, and another division would give other shares.", "caution": "Some of these results are doubtful; see the notes after them.", "zero_of_the_shifts": "The blank only adds HfO₂ to HfO₂, which should shift nothing, yet its vacuum step lies 0.26 ± 0.05 V from that of the stack with no layer, for an unknown cause. So the zero of these shifts is unsure by about that much, and those from the blank were mostly more negative than the measured ones.", "threshold_shift_of_all_cells_V": {"mean": -0.667, "standard_error": 0.075, "cells": 128, "mean_from_the_stack_with_no_layer": -0.402}, "r2SCAN": {"vacuum_step_hafnia_less_silica_eV": -1.591, "slab_gap_eV": 3.609, "highest_filled_state_shares": {"O": 0.95, "Si": 0.04, "Hf": 0.0, "Dy": 0.0, "Ba": 0.01}, "lowest_empty_state_shares": {"O": 0.39, "Si": 0.0, "Hf": 0.61, "Dy": 0.0, "Ba": 0.0}, "threshold_shift_V": 0.041, "largest_force_left_eV_per_angstrom": 0.067, "dopants": {"Ba": {"effective_coordination_number": 6.94, "oxygen_bond_angstrom": 2.92, "share_of_its_oxygens_on_Si": 0.8, "share_of_its_oxygens_on_Hf": 0.27}, "Dy": {"effective_coordination_number": 5.61, "oxygen_bond_angstrom": 2.276, "share_of_its_oxygens_on_Si": 0.33, "share_of_its_oxygens_on_Hf": 0.67}}, "Si_O_Si_bridges": 43, "oxygens_on_one_Si": 10, "O_O_bonds": 0}, "structure_from_the_learned_potentials": {"cell_angstrom": [10.5, 10.5, 30.0], "elements": "O O Si O O O O O O O Si O O O Si Si O O Si Si O O Si Si O O Si O Si Si O Si Si Si Si Si O Si Si O Si O Si O O O O O Si O O O O O O Si O O O O O O O Si O O Si O O O O O Hf O O Hf O O O O O Hf Hf Hf O Hf O O O O Hf O O O Hf O O Hf Hf O O O O O O O Hf O O O Hf Hf Hf O O O O O O O O Hf O O O Hf Hf Hf O Hf O Hf O O Hf O O O O Hf Hf Hf O O O Dy O Dy O O O O Ba Ba Dy O O Dy O O O Dy Dy", "tags": "0101110100101101000010010111110001110000000001010000111101111101111110002112122122111122222122111122112112122111211221212211211212222112112212211111111111111111111", "positions_angstrom": [[8.918, 8.432, 8.627], [3.27, 2.105, 11.644], [9.775, 1.052, 7.394], [7.569, 9.895, 10.407], [7.851, 7.164, 10.663], [5.528, 0.809, 11.309], [4.837, 8.443, 8.225], [8.747, 4.659, 11.643], [6.283, 1.078, 8.841], [0.777, 1.049, 6.806], [4.931, 6.089, 11.745], [5.702, 6.305, 5.797], [9.806, 8.759, 11.097], [4.805, 6.619, 10.214], [7.134, 6.383, 6.669], [1.403, 7.827, 14.183], [3.78, 4.45, 5.542], [2.109, 9.531, 5.681], [1.842, 8.138, 6.523], [5.511, 2.351, 8.196], [8.524, 7.492, 17.393], [2.535, 3.349, 7.496], [4.111, 5.93, 6.193], [8.812, 3.382, 10.662], [6.579, 3.515, 7.973], [1.412, 6.212, 14.048], [0.482, 1.442, 10.156], [7.89, 3.45, 14.813], [7.931, 6.057, 11.894], [8.504, 8.566, 10.173], [4.159, 5.885, 7.817], [8.142, 3.76, 7.695], [2.794, 3.078, 9.065], [0.205, 9.624, 12.116], [2.856, 3.697, 11.74], [9.196, 3.645, 15.768], [8.94, 2.442, 7.094], [2.239, 0.499, 6.38], [9.228, 8.556, 7.037], [8.087, 7.658, 6.267], [5.133, 6.892, 8.66], [8.111, 5.044, 6.67], [3.501, 2.99, 6.231], [4.367, 2.756, 9.264], [4.866, 2.257, 6.721], [0.905, 0.311, 11.234], [2.849, 6.98, 5.874], [2.878, 4.222, 15.152], [3.508, 9.333, 8.555], [3.264, 0.193, 7.661], [6.653, 6.576, 8.211], [2.259, 8.384, 8.092], [6.406, 5.473, 12.027], [4.021, 4.767, 12.124], [1.688, 3.811, 12.873], [3.92, 0.555, 11.404], [0.204, 7.961, 6.579], [2.416, 4.155, 10.22], [7.729, 2.146, 10.821], [4.686, 7.216, 12.852], [3.604, 10.378, 12.821], [1.309, 8.598, 12.738], [8.663, 4.085, 9.206], [6.828, 0.846, 10.37], [3.579, 10.022, 10.088], [10.267, 2.687, 10.9], [1.569, 4.622, 14.354], [1.824, 1.828, 9.38], [0.157, 3.949, 14.994], [9.102, 10.183, 6.784], [2.8, 1.732, 5.449], [9.939, 0.973, 9.014], [10.343, 7.933, 24.125], [5.112, 9.979, 20.781], [1.619, 5.035, 20.921], [6.842, 2.685, 24.127], [5.108, 9.836, 16.731], [1.596, 3.979, 24.499], [3.343, 1.21, 22.737], [8.613, 10.305, 21.01], [10.341, 9.185, 22.541], [3.343, 2.684, 24.125], [6.725, 8.597, 17.027], [10.229, 9.116, 20.482], [6.816, 1.848, 17.37], [8.625, 5.914, 18.543], [8.593, 1.54, 24.551], [3.343, 6.461, 22.739], [6.844, 6.46, 22.739], [8.591, 9.228, 24.499], [8.593, 5.348, 23.026], [10.086, 10.285, 18.812], [10.344, 6.463, 22.735], [1.592, 1.538, 24.549], [1.579, 1.068, 18.836], [4.85, 6.907, 17.039], [1.377, 7.859, 20.572], [10.404, 3.686, 20.33], [3.343, 7.934, 24.126], [5.092, 1.538, 24.551], [1.556, 10.41, 20.779], [1.309, 7.577, 17.754], [10.342, 1.211, 22.738], [3.29, 4.997, 18.851], [0.004, 5.266, 18.999], [5.093, 6.788, 24.551], [5.04, 6.175, 18.87], [6.842, 9.184, 22.542], [10.342, 3.935, 22.545], [7.173, 10.264, 18.797], [7.062, 9.086, 20.399], [8.627, 1.376, 18.276], [6.844, 7.933, 24.126], [8.787, 7.806, 20.088], [10.487, 2.376, 18.705], [5.089, 3.979, 24.5], [8.589, 3.98, 24.501], [3.577, 7.514, 19.383], [6.843, 1.211, 22.739], [1.474, 0.098, 16.947], [8.595, 6.788, 24.551], [5.093, 0.098, 23.026], [3.245, 10.128, 18.816], [1.61, 2.548, 20.584], [3.342, 3.934, 22.541], [3.354, 3.535, 20.292], [6.815, 3.837, 20.458], [1.592, 0.098, 23.024], [5.112, 5.165, 20.856], [5.092, 5.348, 23.027], [5.092, 9.228, 24.499], [8.591, 0.099, 23.026], [6.842, 3.933, 22.543], [6.766, 5.012, 18.757], [3.176, 9.107, 20.5], [1.591, 9.229, 24.497], [8.889, 4.686, 16.974], [8.6, 4.981, 20.813], [3.343, 9.183, 22.542], [10.343, 2.684, 24.127], [1.744, 6.335, 19.29], [1.592, 5.349, 23.027], [1.592, 6.788, 24.551], [5.237, 2.568, 20.246], [3.221, 2.218, 18.63], [8.374, 8.737, 14.126], [8.414, 6.821, 13.19], [3.207, 8.648, 17.108], [0.052, 8.266, 14.983], [8.295, 2.568, 19.876], [6.715, 10.271, 13.906], [8.252, 9.893, 16.264], [1.423, 1.292, 14.543], [5.389, 5.331, 14.931], [4.878, 9.056, 13.988], [9.33, 2.045, 16.336], [2.754, 8.388, 14.956], [10.267, 8.974, 16.979], [9.856, 10.321, 13.294], [6.304, 7.766, 19.064], [6.547, 7.866, 15.208], [7.378, 1.317, 15.276], [5.142, 0.953, 18.594]]}, "structure_after_r2SCAN": {"cell_angstrom": [10.5, 10.5, 30.0], "elements": "O O Si O O O O O O O Si O O O Si Si O O Si Si O O Si Si O O Si O Si Si O Si Si Si Si Si O Si Si O Si O Si O O O O O Si O O O O O O Si O O O O O O O Si O O Si O O O O O Hf O O Hf O O O O O Hf Hf Hf O Hf O O O O Hf O O O Hf O O Hf Hf O O O O O O O Hf O O O Hf Hf Hf O O O O O O O O Hf O O O Hf Hf Hf O Hf O Hf O O Hf O O O O Hf Hf Hf O O O Dy O Dy O O O O Ba Ba Dy O O Dy O O O Dy Dy", "tags": "0101110100101101000010010111110001110000000001010000111101111101111110002112122122111122222122111122112112122111211221212211211212222112112212211111111111111111111", "positions_angstrom": [[8.918, 8.432, 8.627], [3.304, 2.038, 11.623], [9.775, 1.052, 7.394], [7.53, 9.841, 10.373], [7.864, 7.1, 10.623], [5.556, 0.785, 11.31], [4.837, 8.443, 8.225], [8.788, 4.586, 11.632], [6.283, 1.078, 8.841], [0.777, 1.049, 6.806], [4.942, 6.015, 11.697], [5.702, 6.305, 5.797], [9.703, 8.733, 11.211], [4.778, 6.619, 10.204], [7.134, 6.383, 6.669], [1.478, 7.676, 14.026], [3.78, 4.45, 5.542], [2.109, 9.531, 5.681], [1.842, 8.138, 6.523], [5.511, 2.351, 8.196], [8.627, 7.236, 17.268], [2.535, 3.349, 7.496], [4.111, 5.93, 6.193], [8.846, 3.329, 10.634], [6.579, 3.515, 7.973], [1.529, 6.066, 13.884], [0.508, 1.41, 10.137], [7.995, 3.287, 14.682], [7.926, 5.954, 11.814], [8.483, 8.53, 10.169], [4.159, 5.885, 7.817], [8.142, 3.76, 7.695], [2.794, 3.078, 9.065], [0.254, 9.579, 12.103], [2.88, 3.623, 11.712], [9.296, 3.47, 15.65], [8.94, 2.442, 7.094], [2.239, 0.499, 6.38], [9.228, 8.556, 7.037], [8.087, 7.658, 6.267], [5.133, 6.892, 8.66], [8.111, 5.044, 6.67], [3.501, 2.99, 6.231], [4.367, 2.756, 9.264], [4.866, 2.257, 6.721], [0.914, 0.232, 11.167], [2.849, 6.98, 5.874], [2.967, 4.077, 15.071], [3.508, 9.333, 8.555], [3.264, 0.193, 7.661], [6.653, 6.576, 8.211], [2.259, 8.384, 8.092], [6.41, 5.338, 11.861], [4.031, 4.705, 12.098], [1.708, 3.673, 12.824], [3.958, 0.498, 11.412], [0.204, 7.961, 6.579], [2.407, 4.135, 10.222], [7.769, 2.091, 10.789], [4.791, 7.116, 12.843], [3.676, 10.312, 12.837], [1.371, 8.496, 12.605], [8.663, 4.085, 9.206], [6.838, 0.814, 10.351], [3.589, 9.993, 10.093], [10.303, 2.653, 10.888], [1.659, 4.49, 14.281], [1.847, 1.808, 9.372], [0.251, 3.834, 14.935], [9.102, 10.183, 6.784], [2.8, 1.732, 5.449], [9.939, 0.973, 9.014], [10.441, 7.446, 23.962], [5.209, 9.553, 20.636], [1.74, 4.604, 20.74], [6.94, 2.199, 23.965], [5.17, 9.527, 16.56], [1.694, 3.492, 24.337], [3.441, 0.723, 22.575], [8.708, 9.858, 20.85], [10.439, 8.698, 22.379], [3.441, 2.197, 23.963], [6.87, 8.354, 16.929], [10.332, 8.7, 20.321], [6.909, 1.52, 17.203], [8.694, 5.659, 18.466], [8.691, 1.053, 24.389], [3.441, 5.974, 22.577], [6.942, 5.973, 22.577], [8.689, 8.742, 24.337], [8.691, 4.861, 22.864], [10.179, 9.92, 18.685], [10.442, 5.976, 22.573], [1.69, 1.051, 24.387], [1.668, 0.685, 18.717], [4.95, 6.583, 16.877], [1.48, 7.439, 20.409], [10.488, 3.296, 20.154], [3.441, 7.448, 23.964], [5.19, 1.051, 24.388], [1.642, 9.978, 20.637], [1.401, 7.228, 17.613], [10.44, 0.725, 22.576], [3.392, 4.609, 18.669], [0.064, 4.932, 18.888], [5.191, 6.301, 24.389], [5.133, 5.78, 18.671], [6.94, 8.697, 22.38], [10.44, 3.448, 22.382], [7.236, 9.889, 18.634], [7.134, 8.706, 20.242], [8.74, 1.007, 18.065], [6.942, 7.446, 23.964], [8.893, 7.384, 19.926], [10.579, 2.008, 18.536], [5.187, 3.492, 24.337], [8.687, 3.493, 24.339], [3.69, 7.113, 19.226], [6.941, 0.724, 22.577], [1.555, -0.225, 16.83], [8.693, 6.301, 24.389], [5.191, -0.389, 22.864], [3.339, 9.745, 18.672], [1.698, 2.135, 20.417], [3.44, 3.448, 22.379], [3.445, 3.146, 20.119], [6.908, 3.426, 20.28], [1.69, -0.388, 22.862], [5.19, 4.73, 20.687], [5.19, 4.862, 22.864], [5.19, 8.742, 24.337], [8.689, -0.388, 22.864], [6.94, 3.446, 22.381], [6.875, 4.662, 18.621], [3.269, 8.696, 20.336], [1.689, 8.742, 24.335], [8.958, 4.48, 16.858], [8.689, 4.551, 20.68], [3.441, 8.696, 22.38], [10.441, 2.197, 23.965], [1.838, 5.936, 19.114], [1.69, 4.862, 22.864], [1.69, 6.301, 24.389], [5.332, 2.168, 20.056], [3.304, 1.845, 18.465], [8.46, 8.602, 13.992], [8.33, 6.655, 13.165], [3.321, 8.264, 16.977], [0.091, 8.032, 14.797], [8.372, 2.148, 19.694], [6.819, 10.102, 13.782], [8.392, 9.712, 16.189], [1.564, 1.163, 14.542], [5.697, 5.147, 14.728], [4.97, 8.942, 13.999], [9.44, 1.861, 16.185], [2.794, 8.229, 14.843], [10.398, 8.655, 16.821], [10.0, 10.276, 13.344], [6.421, 7.371, 18.914], [6.678, 7.711, 15.099], [7.539, 1.145, 15.116], [5.224, 0.602, 18.401]]}, "notes_on_the_results": {"known_limit": "Where our DFT code holds a lanthanide's 4f shell in the core, it uses pslibrary's PAW files with an added f projector. That projector was set by agreement with VASP, so a repeat in VASP isn't wholly independent. "}, "run_times": ["melt and quench of 2 cells with the learned potential PET-MAD, 64 runs (163 atoms): 2,041 to 4,757 s each on 4 vCPUs (AMD EPYC, Intel Xeon).", "r²SCAN relaxation in our DFT code, 128 runs (163 atoms): 119 to 1,450 s each on 16 vCPUs (AMD EPYC, Intel Xeon).", "HSE06 single point in our DFT code, 4 runs (163 atoms): 458 to 1,595 s each on 16 vCPUs (AMD EPYC, Intel Xeon)."]}